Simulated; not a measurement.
{"formula": "La6AsP2Te3", "space_group": "C2/m", "property": "optical response and colour of a metal", "method": {"name": "r²SCAN+rVV10", "program": "dft", "known_error": "In our tests on 21 metals, its reflectance near 633 nm missed the measured one by 4 percentage points in the median, but by 19 to 28 in copper, TiN and AuAl₂, and in an earlier test by 38 in VN."}, "notes": ["The spectrum is that of independent particles, without local fields or spin–orbit coupling. The free electrons' damping isn't calculated, but taken as 0.1 eV. The transitions between bands are smeared by 0.1 eV, and their lifetimes, which would smooth peaks and dips, are left out.", "A reflectance is a flat surface's at normal incidence, and the colour is that of its mirror reflection in daylight. They and ε are means over polarisations. The film is free-standing and has that mean ε, and the sunlight is AM1.5G. The sphere is far smaller than the wavelength, and a value for a range is a mean over photon energy.", "r²SCAN+rVV10 misplaces the f levels of La, so the transitions from or to them are unreliable.", "The lowest plasmon is taken as the first energy at which ε₁ rises through zero with an ε₂ under 2, or under 5 if that zero is sharp. The strongest peak of energy loss can lie far higher."], "structure": {"cell": {"a": 19.504, "b": 4.383, "c": 8.979, "beta": 105.34}, "sites": [["La", "4i", 0.1624, 0, 0.1053], ["La", "4i", 0.1744, 0, 0.5654], ["La", "4i", 0.491, 0, 0.7612], ["As", "2a", 0, 0, 0], ["P", "4i", 0.3329, 0, 0.6662], ["Te", "2c", 0, 0, 0.5], ["Te", "4i", 0.3348, 0, 0.1664]], "relaxed_in": "r²SCAN+rVV10", "starting_structure": "a calculated one from the Alexandria database"}, "values": {"unscreened_plasma_energy_of_free_electrons_eV": 3.01, "least_unscreened_plasma_energy_over_polarisations_eV": 2.49, "polarisation_of_plasmon_and_onset": "in the direction in which the crystal conducts best", "lowest_plasmon_eV": 1.43, "interband_onset_eV": null, "width_of_clear_window_above_plasmon_eV": 0.43, "reflectance_percent": {"450 nm": 28, "550 nm": 27, "633 nm": 20, "650 nm": 19}, "permittivity_at_633_nm": {"ε1": 6.7, "ε2": 1.5}, "interband_ε2": {"0.5 eV": 13, "0.75 eV": 6.3, "1 eV": 8.4, "1.25 eV": 3.0, "1.5 eV": 1.6, "2 eV": 1.6, "3 eV": 5.8, "5 eV": 8.7}, "colour_CIELAB": {"L*": 58, "a*": -7, "b*": -3, "C*": 8}, "sunlight_absorbed_by_an_opaque_piece_percent": 64, "daylight_through_a_10_nm_film_percent": 63, "width_of_hyperbolic_range_eV": 0.09, "absorption_of_a_small_sphere_in_water_um2_per_um3": {"400 to 700 nm": 7.5, "700 to 1350 nm": 17}, "mean_interband_ε2_from_800_to_2500_nm": 6.0}, "ground_state": {"method": "r²SCAN+rVV10", "program": "dft", "energy_above_hull_meV_per_atom": 0, "magnetic_order": "none"}, "notes_on_the_results": {"notes": ["The free electrons' plasma energy is 3.01 eV (3.4 along b, 3.1 at 41° from a and 2.5 at 26° from c). The plasmon is given for light polarised in the direction in which the crystal conducts best. With the transitions between bands, the lowest plasmon lies at 1.43 eV, where that polarisation's ε₁ rises through zero and ε₂, with the free electrons' part, is 1.4.", "Up to 8 eV, the mean ε₂ of the transitions between bands has local peaks of 12 at 0.9 eV and 10 at 4.1 eV. For light polarised in the direction in which the crystal conducts best, the ε₂ of the transitions between bands is already over 1 at 0.3 eV, the lowest energy that is looked at, so no onset is given. But it falls under 1 higher up. Counting only energies below 5 eV, it stays there longest from 1.43 eV, and that stretch ends at 1.86 eV. It stays under 1 from the plasmon up to 1.86 eV, which is a clear window of 0.43 eV.", "Between 0.5 and 5 eV, a small sphere of it in water absorbs with its most prominent peak at 1.26 eV, where its cross-section for each volume is 47 μm² per μm³ and ε is −3.1 + 2.1i for the polarisation that absorbs most. The sphere's plasmon needs ε₁ near −3.5 and a small ε₂.", "From 0.69 eV to 0.78 eV the crystal is hyperbolic: ε₁ is negative for one polarisation and positive for another, and in both larger in size than ε₂. The loss matters least at 0.72 eV, where ε is −22 + 8.2i along b and 8.8 + 6.2i at 35° from c. Its lower end is set by the positive ε₁, and just beyond it ε is 4.3 + 4.5i at 35° from c. Its upper end is set by the positive ε₁, and just beyond it ε is 14 + 14i at 35° from c."]}, "run_times": {"this_property": ["r²SCAN+rVV10 single point with independent-particle optics (12 atoms, 160 k-points, 80-point k-mesh for the optics, 243 bands, k·p interpolation between the k-points): 96 s on 16 vCPUs (AMD EPYC)."]}}